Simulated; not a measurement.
{"material": "amorphous Nb₀.₈Y₀.₂O₂.₃ on Si", "family": "amorphous insulators on silicon, germanium and other cubic channels", "design": {"channel": "Si", "host": "Nb", "guest": "Y", "share": 0.2, "nitrogen": 0}, "what": "one periodic stack of amorphous Nb₀.₈Y₀.₂O₂.₃ and Si(001), with two interfaces", "formula": "Nb27Y7O94Si88", "method": "A stack is periodic, with two abrupt interfaces on Si(001), and has no native oxide, interlayer, hydrogen or fixed charge. The insulator has just enough extra anions to take the electrons of the faces' cut bonds. The insulator was melted and quenched between the faces by the learned potential PET-MAD, with every mass set to 25 u, under restraints that keep the channel whole, its back bonds free of anions, the anions apart and the film unpolarised. Then r²SCAN relaxed it for up to about eight steps at one k-point, with the channel's inner planes held, and lined up the two sides by the potentials at their atoms. The insulator's edges are medians over 6 cells of the glass alone, which PET-MAD quenched and r²SCAN relaxed. They are from PBE0 with 1/ε∞ of exact exchange, in one snapshot of PET-MAD's zero-point and 300 K vibrations. The channel's edges are HSE06's at r²SCAN's lattice, with the valence edge raised as spin–orbit coupling raises r²SCAN's. The code is our DFT code, but for the channel's lattice and spin–orbit shift and the glass's ε∞, which are VASP's.", "check_against_measurements": {"summary": "This method failed its check, against internal photoemission from one group on 12 channels and photoemission from seven groups on silicon. Between channels, a change in the insulator's conduction edge over the channel's valence edge was 0.68 eV off (root mean square), where 0.5 was allowed and predicting no change gives 0.70. A change of insulator was 0.69 eV off for electrons, against 0.64, and 0.87 for holes, against 0.92. Without silica, both were about twice as far off as predicting no change. Against internal photoemission, the conduction edges of insulators other than silica lay 0.5 eV too low on silicon, on average, and 0.5 eV too high on germanium. Barriers for holes were 0.7 eV too high on average, and Al₂O₃'s and HfO₂'s on silicon 0.9 to 2.3 eV too high. Nine of the alloy channels weren't compared, SiGe among them. The channel's gap, which the barrier for electrons subtracts, is unchecked, as are the density, the permittivity and the bonds.", "properties": {}}, "caveats": ["The potential feels no long-range field, and it sets where the ions near the interface end up, and so the interface's dipole. Melting eight pairs again in r²SCAN moved their mean barriers by up to 0.7 eV, and the standard errors leave that out.", "A stack has a gap if r²SCAN gives it over 0.3 eV at its one k-point. The others are averaged in, and the mean is unsound if they are the majority.", "By our own rule, a cell is partly crystallised if its cations' strongest Bragg peak is over half a perfect crystal's. Glassy ones have 0.15 to 0.4 of it, and some lie between.", "The hybrid's gaps of these glasses can miss those of real films by about 2 eV either way. Silica's is 9.9 eV against a measured 8.9 (Afanas'ev and Stesmans, 2000)."], "this_stack": {"electron_barrier_ev": null, "hole_barrier_ev": null, "r2scan_gap_at_one_k_point_ev": 0.101}, "mean_of_all_stacks": {"electron_barrier_ev": null, "hole_barrier_ev": null, "percent_with_a_gap": 30.0}, "partly_crystallised": false, "strongest_bragg_peak_of_the_cations": 0.218, "mean_atom_of_the_channel_faces": {"bonds_to_insulator_anions": 2.0, "bonds_to_insulator_cations": 0.0, "bonds_along_the_face": 0.0, "share_with_under_four_bonds": 0.0}, "largest_force_left_ev_angstrom": 0.036, "quench_ps": 13.8, "structure_from_learned_potential": {"lattice_angstrom": [[10.88, 0.0, 0.0], [0.0, 10.88, 0.0], [0.0, 0.0, 35.864]], "sites_fractional": [["Si", 0.9713, 0.974, 0.3782], ["Si", 0.2436, 0.2775, 0.3869], ["Si", 0.0149, 0.5363, 0.3757], ["Si", 0.2379, 0.7192, 0.3775], ["Si", 0.5296, 0.0147, 0.3806], ["Si", 0.7438, 0.2133, 0.3829], ["Si", 0.4603, 0.4754, 0.38], ["Si", 0.7593, 0.7785, 0.3755], ["Si", 0.1178, 0.3778, 0.3423], ["Si", 0.3673, 0.1275, 0.3493], ["Si", 0.1273, 0.8725, 0.3439], ["Si", 0.3695, 0.6131, 0.3373], ["Si", 0.6255, 0.3692, 0.3484], ["Si", 0.8724, 0.117, 0.3391], ["Si", 0.6227, 0.8831, 0.3369], ["Si", 0.8691, 0.634, 0.3392], ["Si", 0.9981, 0.2491, 0.304], ["Si", 0.2516, 0.0023, 0.3066], ["Si", 0.0021, 0.7538, 0.303], ["Si", 0.2424, 0.4929, 0.3014], ["Si", 0.4977, 0.248, 0.3073], ["Si", 0.7497, 0.0006, 0.3002], ["Si", 0.4974, 0.7473, 0.303], ["Si", 0.7447, 0.4956, 0.3057], ["Si", 0.125, 0.125, 0.2654], ["Si", 0.375, 0.375, 0.2654], ["Si", 0.125, 0.625, 0.2654], ["Si", 0.375, 0.875, 0.2654], ["Si", 0.625, 0.125, 0.2654], ["Si", 0.875, 0.375, 0.2654], ["Si", 0.625, 0.625, 0.2654], ["Si", 0.875, 0.875, 0.2654], ["Si", 0.0, 0.0, 0.2275], ["Si", 0.25, 0.25, 0.2275], ["Si", 0.0, 0.5, 0.2275], ["Si", 0.25, 0.75, 0.2275], ["Si", 0.5, 0.0, 0.2275], ["Si", 0.75, 0.25, 0.2275], ["Si", 0.5, 0.5, 0.2275], ["Si", 0.75, 0.75, 0.2275], ["Si", 0.125, 0.375, 0.1896], ["Si", 0.375, 0.125, 0.1896], ["Si", 0.125, 0.875, 0.1896], ["Si", 0.375, 0.625, 0.1896], ["Si", 0.625, 0.375, 0.1896], ["Si", 0.875, 0.125, 0.1896], ["Si", 0.625, 0.875, 0.1896], ["Si", 0.875, 0.625, 0.1896], ["Si", 0.0, 0.25, 0.1517], ["Si", 0.25, 0.0, 0.1517], ["Si", 0.0, 0.75, 0.1517], ["Si", 0.25, 0.5, 0.1517], ["Si", 0.5, 0.25, 0.1517], ["Si", 0.75, 0.0, 0.1517], ["Si", 0.5, 0.75, 0.1517], ["Si", 0.75, 0.5, 0.1517], ["Si", 0.125, 0.125, 0.1138], ["Si", 0.375, 0.375, 0.1138], ["Si", 0.125, 0.625, 0.1138], ["Si", 0.375, 0.875, 0.1138], ["Si", 0.625, 0.125, 0.1138], ["Si", 0.875, 0.375, 0.1138], ["Si", 0.625, 0.625, 0.1138], ["Si", 0.875, 0.875, 0.1138], ["Si", 0.9997, 0.0018, 0.0735], ["Si", 0.2497, 0.2486, 0.0731], ["Si", 0.0028, 0.4963, 0.0767], ["Si", 0.249, 0.7519, 0.0754], ["Si", 0.4879, 0.0115, 0.0771], ["Si", 0.7499, 0.2531, 0.0744], ["Si", 0.4996, 0.5009, 0.0744], ["Si", 0.7466, 0.7542, 0.0768], ["Si", 0.1215, 0.3721, 0.0352], ["Si", 0.3701, 0.1247, 0.0323], ["Si", 0.1258, 0.875, 0.0357], ["Si", 0.3786, 0.6319, 0.0367], ["Si", 0.6247, 0.3789, 0.0353], ["Si", 0.8761, 0.1303, 0.0347], ["Si", 0.6162, 0.8874, 0.0433], ["Si", 0.8758, 0.6254, 0.0424], ["Si", 0.9704, 0.2798, 0.9937], ["Si", 0.263, 0.9731, 0.993], ["Si", 0.011, 0.7258, 0.0021], ["Si", 0.2287, 0.525, 0.0024], ["Si", 0.5236, 0.2328, 0.9962], ["Si", 0.722, 0.0197, 0.0034], ["Si", 0.487, 0.7856, 0.0015], ["Si", 0.7717, 0.4976, 0.001], ["Y", 0.0762, 0.536, 0.7023], ["O", 0.8373, 0.2364, 0.4186], ["Y", 0.6051, 0.1973, 0.9136], ["O", 0.9933, 0.4198, 0.6572], ["O", 0.8166, 0.7768, 0.6048], ["O", 0.614, 0.2901, 0.8565], ["Y", 0.0019, 0.8149, 0.6244], ["Y", 0.1363, 0.8987, 0.9048], ["O", 0.8877, 0.5544, 0.7943], ["O", 0.7891, 0.7572, 0.8387], ["O", 0.7999, 0.5142, 0.7167], ["O", 0.5302, 0.8184, 0.5543], ["O", 0.2616, 0.5445, 0.8774], ["O", 0.5747, 0.0024, 0.822], ["O", 0.7116, 0.0428, 0.8844], ["Nb", 0.7504, 0.5757, 0.7651], ["O", 0.1939, 0.0016, 0.9548], ["O", 0.7511, 0.7688, 0.5312], ["O", 0.4965, 0.5698, 0.4136], ["O", 0.9216, 0.9508, 0.7513], ["O", 0.0219, 0.9915, 0.8615], ["Nb", 0.6419, 0.6529, 0.5106], ["O", 0.2322, 0.1936, 0.7406], ["O", 0.4068, 0.4302, 0.825], ["O", 0.8292, 0.3186, 0.8046], ["O", 0.2769, 0.9105, 0.8631], ["O", 0.0628, 0.5166, 0.8313], ["Nb", 0.5001, 0.743, 0.4269], ["O", 0.3272, 0.7516, 0.4128], ["Y", 0.1562, 0.7895, 0.7635], ["O", 0.8498, 0.5271, 0.8704], ["Nb", 0.511, 0.4034, 0.784], ["O", 0.7518, 0.583, 0.9642], ["O", 0.6328, 0.1165, 0.3946], ["O", 0.0094, 0.0504, 0.415], ["Nb", 0.3404, 0.306, 0.7065], ["O", 0.96, 0.1153, 0.4883], ["O", 0.9355, 0.7617, 0.9644], ["Nb", 0.651, 0.4489, 0.6903], ["O", 0.3722, 0.3936, 0.7519], ["O", 0.1253, 0.6842, 0.6548], ["O", 0.2007, 0.9149, 0.709], ["O", 0.5809, 0.5352, 0.8892], ["Nb", 0.5698, 0.7675, 0.6658], ["O", 0.0195, 0.1582, 0.6833], ["O", 0.3803, 0.0192, 0.5958], ["O", 0.591, 0.4968, 0.7414], ["O", 0.582, 0.7544, 0.9681], ["O", 0.5839, 0.5569, 0.5439], ["O", 0.0122, 0.6167, 0.4828], ["O", 0.2742, 0.4892, 0.9598], ["O", 0.1271, 0.6255, 0.3902], ["O", 0.9126, 0.2269, 0.6048], ["O", 0.5278, 0.8539, 0.8701], ["Nb", 0.4046, 0.8525, 0.5891], ["O", 0.5036, 0.352, 0.6881], ["O", 0.1157, 0.6213, 0.9901], ["O", 0.9967, 0.2536, 0.9491], ["O", 0.7623, 0.343, 0.9087], ["O", 0.7437, 0.7929, 0.9047], ["O", 0.2325, 0.4063, 0.6865], ["O", 0.4402, 0.8048, 0.696], ["Nb", 0.195, 0.0288, 0.5854], ["O", 0.3572, 0.3759, 0.3956], ["Y", 0.7012, 0.1649, 0.8165], ["Y", 0.941, 0.1099, 0.5524], ["O", 0.1839, 0.3352, 0.8086], ["O", 0.6454, 0.5097, 0.8091], ["O", 0.9336, 0.4999, 0.4122], ["Nb", 0.244, 0.503, 0.8261], ["O", 0.6712, 0.7366, 0.4102], ["O", 0.2218, 0.7392, 0.9314], ["O", 0.1484, 0.1307, 0.5489], ["O", 0.7647, 0.9298, 0.97], ["O", 0.0272, 0.4092, 0.7529], ["O", 0.4922, 0.2849, 0.956], ["O", 0.2533, 0.6368, 0.7965], ["O", 0.9919, 0.7104, 0.7292], ["O", 0.2356, 0.6714, 0.717], ["O", 0.9758, 0.3521, 0.475], ["O", 0.7656, 0.0078, 0.5647], ["O", 0.8679, 0.8709, 0.3906], ["Nb", 0.2018, 0.1577, 0.7898], ["O", 0.2485, 0.8528, 0.5682], ["Nb", 0.4184, 0.9965, 0.8538], ["O", 0.5733, 0.253, 0.7771], ["O", 0.6089, 0.5887, 0.6631], ["Nb", 0.1716, 0.0668, 0.6758], ["Nb", 0.6858, 0.9004, 0.8574], ["O", 0.5153, 0.7268, 0.4772], ["Nb", 0.9892, 0.1975, 0.4458], ["O", 0.1629, 0.1364, 0.6264], ["Nb", 0.8718, 0.8331, 0.7201], ["Nb", 0.9346, 0.666, 0.844], ["Nb", 0.9905, 0.3726, 0.8012], ["Nb", 0.1873, 0.5818, 0.9231], ["O", 0.3221, 0.1471, 0.6798], ["O", 0.1852, 0.9182, 0.6421], ["O", 0.0317, 0.7223, 0.8814], ["O", 0.3416, 0.117, 0.8171], ["Nb", 0.984, 0.9796, 0.813], ["O", 0.4441, 0.098, 0.8921], ["O", 0.3779, 0.7466, 0.6318], ["O", 0.7474, 0.7378, 0.7569], ["O", 0.0122, 0.799, 0.8084], ["O", 0.632, 0.1257, 0.9835], ["O", 0.5014, 0.9188, 0.4148], ["O", 0.933, 0.8887, 0.6748], ["Nb", 0.7052, 0.8576, 0.5759], ["Nb", 0.7538, 0.7604, 0.9525], ["O", 0.0252, 0.9634, 0.5842], ["O", 0.8665, 0.3882, 0.9879], ["Nb", 0.9358, 0.3651, 0.9098], ["O", 0.1554, 0.9841, 0.7865], ["O", 0.3798, 0.8783, 0.9866], ["Nb", 0.9131, 0.5102, 0.4649], ["O", 0.7474, 0.552, 0.4809], ["O", 0.7021, 0.8207, 0.6916], ["O", 0.9924, 0.3083, 0.8673], ["O", 0.7551, 0.3253, 0.6682], ["O", 0.1535, 0.248, 0.4224], ["Nb", 0.6849, 0.4532, 0.8641], ["O", 0.023, 0.1687, 0.8004], ["Nb", 0.2587, 0.7771, 0.6761], ["O", 0.0307, 0.5054, 0.9238], ["O", 0.8122, 0.9949, 0.8178], ["O", 0.5856, 0.8664, 0.6217], ["Nb", 0.921, 0.273, 0.6533]]}, "structure_after_r2scan": {"lattice_angstrom": [[10.88, 0.0, 0.0], [0.0, 10.88, 0.0], [0.0, 0.0, 35.864]], "sites_fractional": [["Si", 0.9719, 0.9704, 0.3771], ["Si", 0.2471, 0.2762, 0.3854], ["Si", 0.0166, 0.5356, 0.3752], ["Si", 0.2392, 0.7162, 0.3772], ["Si", 0.5319, 0.0132, 0.3807], ["Si", 0.747, 0.2092, 0.3831], ["Si", 0.462, 0.4727, 0.3793], ["Si", 0.7601, 0.7776, 0.3748], ["Si", 0.1187, 0.377, 0.3422], ["Si", 0.3692, 0.1253, 0.3496], ["Si", 0.1297, 0.8705, 0.3439], ["Si", 0.3706, 0.6108, 0.337], ["Si", 0.6286, 0.3673, 0.349], ["Si", 0.8737, 0.1156, 0.3388], ["Si", 0.6231, 0.8826, 0.3368], ["Si", 0.87, 0.6327, 0.3391], ["Si", 0.9985, 0.2488, 0.3037], ["Si", 0.2522, 0.0017, 0.3063], ["Si", 0.0024, 0.7535, 0.303], ["Si", 0.2422, 0.4925, 0.3011], ["Si", 0.4989, 0.2475, 0.3075], ["Si", 0.7497, 0.0003, 0.3], ["Si", 0.4975, 0.7469, 0.3029], ["Si", 0.7451, 0.4949, 0.3056], ["Si", 0.125, 0.125, 0.2654], ["Si", 0.375, 0.375, 0.2654], ["Si", 0.125, 0.625, 0.2654], ["Si", 0.375, 0.875, 0.2654], ["Si", 0.625, 0.125, 0.2654], ["Si", 0.875, 0.375, 0.2654], ["Si", 0.625, 0.625, 0.2654], ["Si", 0.875, 0.875, 0.2654], ["Si", 0.0, 0.0, 0.2275], ["Si", 0.25, 0.25, 0.2275], ["Si", 0.0, 0.5, 0.2275], ["Si", 0.25, 0.75, 0.2275], ["Si", 0.5, 0.0, 0.2275], ["Si", 0.75, 0.25, 0.2275], ["Si", 0.5, 0.5, 0.2275], ["Si", 0.75, 0.75, 0.2275], ["Si", 0.125, 0.375, 0.1896], ["Si", 0.375, 0.125, 0.1896], ["Si", 0.125, 0.875, 0.1896], ["Si", 0.375, 0.625, 0.1896], ["Si", 0.625, 0.375, 0.1896], ["Si", 0.875, 0.125, 0.1896], ["Si", 0.625, 0.875, 0.1896], ["Si", 0.875, 0.625, 0.1896], ["Si", 0.0, 0.25, 0.1517], ["Si", 0.25, 0.0, 0.1517], ["Si", 0.0, 0.75, 0.1517], ["Si", 0.25, 0.5, 0.1517], ["Si", 0.5, 0.25, 0.1517], ["Si", 0.75, 0.0, 0.1517], ["Si", 0.5, 0.75, 0.1517], ["Si", 0.75, 0.5, 0.1517], ["Si", 0.125, 0.125, 0.1138], ["Si", 0.375, 0.375, 0.1138], ["Si", 0.125, 0.625, 0.1138], ["Si", 0.375, 0.875, 0.1138], ["Si", 0.625, 0.125, 0.1138], ["Si", 0.875, 0.375, 0.1138], ["Si", 0.625, 0.625, 0.1138], ["Si", 0.875, 0.875, 0.1138], ["Si", 0.0033, 0.9989, 0.0743], ["Si", 0.2529, 0.2461, 0.0736], ["Si", 0.0049, 0.4945, 0.0771], ["Si", 0.2526, 0.749, 0.0755], ["Si", 0.4902, 0.0094, 0.077], ["Si", 0.7511, 0.2519, 0.0748], ["Si", 0.5018, 0.4992, 0.0743], ["Si", 0.7489, 0.7518, 0.0774], ["Si", 0.1258, 0.3698, 0.0362], ["Si", 0.3745, 0.1245, 0.0319], ["Si", 0.1305, 0.8733, 0.0362], ["Si", 0.3833, 0.6302, 0.0361], ["Si", 0.6285, 0.3782, 0.0349], ["Si", 0.8793, 0.127, 0.0364], ["Si", 0.6199, 0.8838, 0.0441], ["Si", 0.879, 0.625, 0.0429], ["Si", 0.9748, 0.275, 0.997], ["Si", 0.2709, 0.9696, 0.9946], ["Si", 0.0181, 0.7231, 0.0035], ["Si", 0.2318, 0.5221, 0.0033], ["Si", 0.5304, 0.2303, 0.9963], ["Si", 0.7283, 0.0149, 0.0051], ["Si", 0.4943, 0.7837, 0.0016], ["Si", 0.7799, 0.494, 0.0018], ["Y", 0.1104, 0.483, 0.7031], ["O", 0.8412, 0.2308, 0.419], ["Y", 0.6259, 0.1801, 0.9173], ["O", 0.0321, 0.3649, 0.6568], ["O", 0.8566, 0.7166, 0.6049], ["O", 0.6356, 0.269, 0.8583], ["Y", 0.0445, 0.751, 0.6212], ["Y", 0.1483, 0.8805, 0.9095], ["O", 0.9219, 0.521, 0.7959], ["O", 0.823, 0.733, 0.8402], ["O", 0.8445, 0.458, 0.7155], ["O", 0.5665, 0.7658, 0.5511], ["O", 0.2896, 0.5228, 0.8787], ["O", 0.5994, 0.9668, 0.8243], ["O", 0.744, 0.0276, 0.8804], ["Nb", 0.792, 0.5263, 0.7633], ["O", 0.2015, 0.9935, 0.9557], ["O", 0.7757, 0.6918, 0.5328], ["O", 0.4982, 0.5674, 0.4129], ["O", 0.9599, 0.8997, 0.7483], ["O", 0.0397, 0.9502, 0.8605], ["Nb", 0.6309, 0.6203, 0.5089], ["O", 0.2979, 0.1629, 0.7489], ["O", 0.4348, 0.4021, 0.8246], ["O", 0.8592, 0.2807, 0.8037], ["O", 0.2999, 0.883, 0.8701], ["O", 0.0918, 0.4758, 0.8337], ["Nb", 0.5023, 0.74, 0.4261], ["O", 0.3285, 0.7497, 0.4125], ["Y", 0.1844, 0.7518, 0.7624], ["O", 0.8736, 0.5016, 0.8703], ["Nb", 0.541, 0.3687, 0.7847], ["O", 0.7608, 0.5803, 0.9649], ["O", 0.6357, 0.1137, 0.3953], ["O", 0.0122, 0.0446, 0.4143], ["Nb", 0.3792, 0.261, 0.7086], ["O", 0.9841, 0.1047, 0.4886], ["O", 0.9478, 0.7613, 0.9648], ["Nb", 0.6918, 0.392, 0.6898], ["O", 0.4129, 0.3725, 0.7492], ["O", 0.1647, 0.6249, 0.6545], ["O", 0.236, 0.8615, 0.7066], ["O", 0.6034, 0.5215, 0.8869], ["Nb", 0.6085, 0.7098, 0.6639], ["O", 0.0534, 0.1016, 0.6797], ["O", 0.4178, 0.9521, 0.5943], ["O", 0.6378, 0.4415, 0.7401], ["O", 0.5914, 0.7532, 0.9681], ["O", 0.557, 0.5161, 0.5368], ["O", 0.9902, 0.6041, 0.4848], ["O", 0.2783, 0.4814, 0.9609], ["O", 0.1275, 0.6245, 0.3908], ["O", 0.9536, 0.1762, 0.6017], ["O", 0.5602, 0.8221, 0.874], ["Nb", 0.4403, 0.7868, 0.5868], ["O", 0.5445, 0.2953, 0.6891], ["O", 0.1181, 0.6159, 0.9912], ["O", 0.0037, 0.2357, 0.953], ["O", 0.7778, 0.3289, 0.911], ["O", 0.7711, 0.7866, 0.9057], ["O", 0.2685, 0.3563, 0.6875], ["O", 0.479, 0.747, 0.6945], ["Nb", 0.2328, 0.9641, 0.5814], ["O", 0.3587, 0.3747, 0.3958], ["Y", 0.7245, 0.1335, 0.821], ["Y", 0.9784, 0.0583, 0.549], ["O", 0.2159, 0.2958, 0.8136], ["O", 0.6778, 0.475, 0.8075], ["O", 0.9349, 0.4945, 0.4112], ["Nb", 0.2714, 0.4719, 0.8286], ["O", 0.6732, 0.7334, 0.4096], ["O", 0.2366, 0.723, 0.9339], ["O", 0.1899, 0.0651, 0.5446], ["O", 0.7723, 0.9283, 0.9707], ["O", 0.0648, 0.3671, 0.7563], ["O", 0.5057, 0.276, 0.9545], ["O", 0.2757, 0.6028, 0.7978], ["O", 0.0246, 0.6591, 0.7284], ["O", 0.2695, 0.6229, 0.7177], ["O", 0.9736, 0.3416, 0.4746], ["O", 0.8121, 0.9423, 0.5613], ["O", 0.868, 0.8697, 0.3904], ["Nb", 0.2406, 0.1209, 0.795], ["O", 0.2844, 0.7867, 0.5658], ["Nb", 0.4475, 0.9565, 0.861], ["O", 0.5924, 0.2138, 0.7804], ["O", 0.6486, 0.5327, 0.6624], ["Nb", 0.2031, 0.0089, 0.6718], ["Nb", 0.7171, 0.8755, 0.8578], ["O", 0.5198, 0.7185, 0.4768], ["Nb", 0.9982, 0.1901, 0.4449], ["O", 0.2069, 0.0747, 0.6226], ["Nb", 0.9087, 0.7829, 0.717], ["Nb", 0.9633, 0.6335, 0.8439], ["Nb", 0.0224, 0.3292, 0.8041], ["Nb", 0.2002, 0.5683, 0.9217], ["O", 0.3411, 0.0972, 0.6835], ["O", 0.2257, 0.8562, 0.6396], ["O", 0.0652, 0.6812, 0.8818], ["O", 0.3706, 0.0787, 0.8242], ["Nb", 0.0113, 0.9434, 0.8116], ["O", 0.4769, 0.0623, 0.898], ["O", 0.4151, 0.6853, 0.6308], ["O", 0.7812, 0.6864, 0.7532], ["O", 0.0421, 0.7614, 0.8077], ["O", 0.6392, 0.1211, 0.9848], ["O", 0.5038, 0.9168, 0.4148], ["O", 0.9785, 0.831, 0.6721], ["Nb", 0.7479, 0.7942, 0.5738], ["Nb", 0.7651, 0.7571, 0.9544], ["O", 0.0645, 0.9049, 0.5822], ["O", 0.8749, 0.3852, 0.9879], ["Nb", 0.953, 0.3419, 0.9122], ["O", 0.1859, 0.9485, 0.7866], ["O", 0.3885, 0.8772, 0.9864], ["Nb", 0.903, 0.4946, 0.4632], ["O", 0.7319, 0.5228, 0.4773], ["O", 0.74, 0.7718, 0.6883], ["O", 0.0067, 0.2761, 0.8701], ["O", 0.795, 0.2674, 0.6676], ["O", 0.1571, 0.2447, 0.4216], ["Nb", 0.7069, 0.431, 0.8647], ["O", 0.0565, 0.1317, 0.8025], ["Nb", 0.2964, 0.7201, 0.6755], ["O", 0.0479, 0.4806, 0.925], ["O", 0.8398, 0.9647, 0.8139], ["O", 0.6219, 0.7996, 0.6184], ["Nb", 0.9582, 0.2199, 0.6505]]}, "definitions": "The barrier for holes is the channel's valence edge less the insulator's, and that for electrons is the insulator's conduction edge less the channel's. By our own rule, the glass's valence edge passes over one filled level for every 20 anions, which in oxides usually puts it 0.2 to 0.7 eV under the highest, and with nitrogen can put it further. Its conduction edge passes over up to as many empty levels that are spread over fewer than ten atoms.", "notes_on_the_results": {"why_null": "Most of this design's stacks have no gap, so charge can cross their interfaces and pin the line-up. The mean barriers are left null, as are those of each stack with no gap."}, "run_times": ["r²SCAN and HSE06 on the channel's crystal in our DFT code (8 atoms): 26 s on 16 vCPUs (Intel Xeon).", "melt, quench and vibrations of the glass with PET-MAD, 6 runs (99 atoms): 2,454 to 2,585 s each on 4 vCPUs (AMD EPYC).", "r²SCAN relaxation of the glass in our DFT code, 6 runs (99 atoms): 217 to 1,347 s each on 16 vCPUs (AMD EPYC, Intel Xeon).", "levels of the glass in our DFT code, once with HSE06 and twice with dielectric-dependent PBE0, 6 runs (99 atoms): 314 to 1,065 s each on 16 vCPUs (AMD EPYC, Intel Xeon).", "melt and quench of the insulator on the channel with PET-MAD, 10 runs (216 atoms): 656 to 1,357 s each on 16 vCPUs (AMD EPYC, Intel Xeon).", "r²SCAN relaxation of the stack in our DFT code, 10 runs (216 atoms): 137 to 649 s each on 16 vCPUs (AMD EPYC, Intel Xeon)."]}